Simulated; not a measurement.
{"formula": "C12H12CuN12", "space_group": "C2/c", "property": "band gap and magnetic moments under pressure", "method": {"name": "r²SCAN+rVV10, from cells of slightly less and more volume with the shape and atoms relaxed, at 0 K", "program": "dft", "known_error": "In our tests of r²SCAN on nine mostly stiff crystals without moments, the gap's dE/d ln V was on average 1.0 eV from the measured one and its dE/dP 7 meV per GPa, though a soft crystal's error per GPa can be many times that, and those tests say nothing of a magnet's slopes."}, "notes": ["Its molecules, chains or layers are only weakly bound to one another, so the modulus, and any slope per GPa, is rough.", "The remaining notes are on the crystal's structure and ground state.", "r²SCAN makes azides too stable beside N₂. So an azide can seem stable though the real one would release energy by giving off N₂.", "Without a U, the gap in r²SCAN+rVV10 of a compound with moments on an open d shell can be several times too narrow.", "r²SCAN+rVV10 can choose the wrong magnetic order, or give one to a crystal that really has none."], "caution": "Some of these results are doubtful; see the notes after them.", "structure": {"cell": {"a": 23.596, "b": 3.89, "c": 15.502, "beta": 94.4}, "sites": [["Cu", "4e", 0, 0.5036, 0.25], ["C", "8f", 0.0893, -0.1532, 0.6543], ["C", "8f", 0.1245, 0.3586, 0.2737], ["C", "8f", 0.1786, 0.1329, 0.6103], ["C", "8f", 0.1982, 0.1183, 0.966], ["C", "8f", 0.2148, 0.0735, 0.0535], ["C", "8f", 0.2333, 0.2935, 0.9129], ["N", "8f", 0.0248, 0.3194, 0.8633], ["N", "8f", 0.0453, 0.4776, 0.9237], ["N", "8f", 0.066, 0.6214, 0.9834], ["N", "8f", 0.0754, 0.3359, 0.2224], ["N", "8f", 0.1443, -0.0735, 0.6656], ["N", "8f", 0.1676, 0.2026, 0.2415], ["H", "8f", 0.0613, -0.0711, 0.5998], ["H", "8f", 0.128, 0.4914, 0.3349], ["H", "8f", 0.1489, 0.2931, 0.5709], ["H", "8f", 0.158, 0.0117, 0.9398], ["H", "8f", 0.2054, 0.2934, 0.6542], ["H", "8f", 0.2209, 0.3252, 0.8446]], "relaxed_in": "r²SCAN+rVV10", "starting_structure": "a measured one from the Crystallography Open Database"}, "values": {"gap_slope_with_pressure_meV_per_GPa": -7.6, "gap_slope_with_log_volume_eV": 0.12, "least_direct_gap_slope_with_log_volume_eV": 0.1, "log_moment_slope_with_log_volume": null, "hydrostatic_bulk_modulus_GPa": 16.0}, "ground_state": {"method": "r²SCAN+rVV10", "program": "dft", "energy_above_hull_meV_per_atom": 306, "band_gap_eV": 1.21, "magnetic_order": "antiferromagnetic"}, "notes_on_the_results": {"notes": ["With 2% less and more volume (steps of 0.02 in ln V), and the shape and atoms relaxed, in the same magnetic order, the pressure changes by +0.35 and −0.29 GPa, which is a bulk modulus of 16.0 GPa. Each 1% of volume changes a by 0.18%, b by 0.59% and c by 0.21%, and the angles too.", "The r²SCAN+rVV10 gap changes by −2 meV when squeezed and by +2 meV when stretched, so dE/d ln V is 0.12 eV and dE/dP is −7.6 meV per GPa.", "The least direct gap changes by −2 meV when squeezed and by +2 meV when stretched, so its dE/d ln V is 0.10 eV and its dE/dP is −6.1 meV per GPa.", "The moments are too weak for a slope, at 0.032 μB per atom. From the squeezed cell to the stretched one, the integral of the spin density's size is 0.032, 0.032 and 0.032 μB per atom.", "A slope of under 1 eV in the volume is within the method's error, so even its sign is unsure.", "The remaining notes are on the crystal's structure and ground state.", "The crystal's relaxation moved far from the starting structure.", "Its cell's b ends 10% shorter than in the measured structure from which it began. The calculation leaves out thermal and zero-point expansion."]}, "run_times": {"this_property": ["r²SCAN+rVV10 relaxation in a fixed cell, 11 runs (148 atoms, 36 k-points, spin-polarised): from 6.6 min (4 steps) to 17 min (9 steps) on 16 vCPUs (Intel Xeon), summing to 2.1 h.", "r²SCAN+rVV10 single point with band energies, 3 runs (148 atoms, 36 k-points, spin-polarised): from 3.1 min (bands at 22 k-points) to 6.8 min (bands at 42 k-points) on 16 vCPUs (Intel Xeon), summing to 16 min.", "Together these used 39 vCPU-hours."]}}